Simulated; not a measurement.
{"formula": "MoPt12In3", "space_group": "P4/mmm", "property": "magnetic moments under pressure", "method": {"name": "r²SCAN, from cells of slightly less and more volume with the shape and atoms relaxed, at 0 K", "program": "dft", "known_error": "In our tests of r²SCAN on three strongly magnetic metals, the net moment's fall with pressure was within 12% of the measured one in two of them, but three times too small in YFe₂, and in 29 crystals whose d ln m/d ln V was 1 or more, another meta-GGA found no magnetic order in half, and typically differed by a factor of two in the rest."}, "notes": ["The values leave out spin–orbit coupling.", "The remaining notes are on the crystal's structure and ground state.", "r²SCAN can give a metal moments that are too large, or that the real one lacks, and can choose the wrong order."], "caution": "The crystal's structure or ground state is in some doubt; see the notes after the results.", "structure": {"cell": {"a": 3.995, "c": 15.989}, "sites": [["Mo", "1a", 0, 0, 0], ["Pt", "1c", 0.5, 0.5, 0], ["Pt", "1d", 0.5, 0.5, 0.5], ["Pt", "2h", 0.5, 0.5, 0.2455], ["Pt", "4i", 0, 0.5, 0.1175], ["Pt", "4i", 0, 0.5, 0.3741], ["In", "1b", 0, 0, 0.5], ["In", "2g", 0, 0, 0.2508]], "relaxed_in": "r²SCAN", "starting_structure": "a calculated one from the Alexandria database"}, "values": {"log_moment_slope_with_log_volume": 1.57, "hydrostatic_bulk_modulus_GPa": 230}, "ground_state": {"method": "r²SCAN", "program": "dft", "energy_above_hull_meV_per_atom": 0, "magnetic_order": "ferromagnetic", "kind_of_order_is_decided_in_this_method": false}, "notes_on_the_results": {"notes": ["With 2% less and more volume (steps of 0.02 in ln V), and the shape and atoms relaxed, in the same magnetic order, the pressure changes by +4.84 and −4.34 GPa, which is a bulk modulus of 230 GPa. Each 1% of volume changes a by 0.32% and c by 0.35%.", "The integral of the spin density's size, which is 0.07 μB per atom, changes by −3.20% when squeezed and by +3.08% when stretched, so d ln m/d ln V is 1.57. The net moment changes by −0.010 and +0.007 μB per formula unit.", "The remaining notes are on the crystal's structure and ground state.", "The magnetic order is undecided, since the lowest states are too close to rank with confidence."]}, "run_times": {"this_property": ["r²SCAN relaxation in a fixed cell, 5 runs (16 atoms, 324 k-points, spin-polarised): from 43 s (2 steps) to 1.8 min (3 steps) on 16 vCPUs (Intel Xeon), summing to 5.5 min."]}}